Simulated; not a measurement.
{"subject": "Diffusion of H as an interstitial, at charge 0, along the Σ3 (111)[1-10] symmetric tilt boundary of Si (diamond)", "series": ["Interstitials diffusing along the Σ3 (111)[1-10] symmetric tilt boundary of Si (diamond), in which the moving element or its charge changes", "Diffusion of H as an interstitial, at charge 0, along grain boundaries of Si (diamond), in which the boundary changes"], "method": "Plane-wave PAW r²SCAN, at a cutoff of 510 eV, with no spin–orbit coupling, zero-point energy, tunnelling or entropy. The periodic cell has 180 sites and one defect, 11.5 Å from its images. Its size is fixed, as are the atoms at its second boundary, 15.7 Å away. The perfect crystal's cell has 216 sites, and meshes that are about as dense. A learned potential proposed the defect's forms and the hops between them, some of several atoms at once, within about 4.5 Å of the boundary. An optimiser of ours then relaxed on r²SCAN's forces the forms that might be lowest, and the forms and saddles of the lowest routes, aiming at 0.03 eV/Å, on 4 k-points and with a Gaussian smearing of 0.01 eV. Hops in which atoms pass from site to site in a ring round the cell were left out. Each relaxed hop was traced from end to end, in steps that move no atom by more than about 0.7 Å, so a short one may have no points but its ends and its top. No frequencies were calculated. Each energy is a single point on 4 k-points, with a search for lower electronic states, extrapolated from a smearing of 0.01 eV. In the hybrids that search is the program's lighter one. The other methods are such single points on r²SCAN's deciding structures, on 4 k-points, scaled to their own volume of Si: HSE06 (480 eV, lengths × 0.999), DD-PBE0 (480 eV, lengths × 1.0024) and PBEsol (480 eV, lengths × 0.9978). Lengths, charges and moments are r²SCAN's. DD-PBE0 is a dielectric-dependent hybrid, whose share of exact exchange, 0.085, is one over r²SCAN's electronic permittivity of the host. Levels are means over the k-points, counted from the perfect crystal's valence edge. One with little share near the defect is the host's. A route is a chain of hops that carries H on without end, at least partly along the named direction, and its migration barrier is its highest point over that defect's lowest form. Each migration barrier counts from the lowest state in its own cell, so where the boundary binds the mover it can have a higher one than the crystal and still carry more.", "known_errors": "In random cases with a gap, a second search, twice as hard and on another potential, changed the easiest direction's value by 0.14 eV on average (10% of the mean value), and by over 0.1 eV in 2 of 12, and the other direction's by 0.05 eV on average (3% of the mean value), and by over 0.1 eV in 1 of 10. In tests, mostly of metals' grain boundaries, a new search in a cell of about twice the area changed the easiest direction's value by 0.15 eV on average (8% of the mean value), and by over 0.1 eV in 7 of 12, and the other direction's by 0.13 eV on average (6% of the mean value), and by over 0.1 eV in 3 of 11. One ordered boundary or interface at 0 K isn't a real one, which is more disordered and has many routes.", "lab_check": "Too few measurements could be compared to pass or fail our migration barriers in semiconductors. The mean error of r²SCAN was 1.39 eV for 5 activation energies of guests in polycrystalline Si, two of them of one guest (51% of their size, with 4 of ours too low). A dopant's measured one includes the cost of forming the defect that carries it, which a migration barrier doesn't. Counted instead from the dopant on its site, as we did only afterwards, As's two values are 30 and 33% too low.", "clean_boundary": {"method": "r²SCAN", "crystal": "diamond", "sigma": 3, "disorientation_deg": 60.0, "energy_J_m2": 0.018, "excess_volume_A": 0.02, "roomiest_hole_radius_A": 2.52, "roomiest_hole_radius_in_the_bulk_A": 2.36, "repeat_in_coincidence_cells": 1, "found_by": "A search of 1,403 trials on interatomic potentials, ranked by the learned PET-MAD, varied the grains' slide, the boundary's number of atoms and its repeat, at the crystal's composition. r²SCAN relaxed the lowest candidates, and this is the lowest of those that ended soundly, or the simplest that ties with it."}, "gap_of_the_perfect_crystal_eV": {"r²SCAN": 0.77, "HSE06": 1.14, "DD-PBE0": 0.99, "PBEsol": 0.47}, "doubts": ["Some of these results are doubtful; see the notes after them."], "in_the_perfect_crystal": [{"defect": "H as an interstitial", "searched": {"PET-MAD": {"starts": 51, "forms": 2, "paths": 10}, "r²SCAN": {"forms": 1, "paths": 1}}, "forms": [{"form": "A", "H": {"neighbours_A": {"Si": [1.62, 1.62]}, "next_atom_beyond_those_A": 3.05, "Voronoi_volume_A3": 18.7, "moment_muB": 0.02}, "levels": {"r²SCAN": {"highest_filled": {"eV": 0.7, "share_near_the_defect": 0.43}, "lowest_empty": {"eV": 0.92, "share_near_the_defect": 0.15}, "cell_moment_muB": 1.0}, "HSE06": {"highest_filled": {"eV": 0.96, "share_near_the_defect": 0.46}, "lowest_empty": {"eV": 1.29, "share_near_the_defect": 0.14}, "cell_moment_muB": 1.0}}, "over_the_lowest_form_eV": {"r²SCAN": 0.0}}], "main_hops": [{"hop": 1, "between_forms": ["A", "A"], "atoms_that_move_A": [["H", 1.93]], "H_at_the_top": {"neighbours_A": {"Si": [1.65, 1.65]}, "next_atom_beyond_those_A": 2.4, "Voronoi_volume_A3": 14.8, "Bader_charge_e": -0.8, "moment_muB": 0.03}, "levels": {"r²SCAN": {"highest_filled": {"eV": 0.89, "share_near_the_defect": 0.2}, "lowest_empty": {"eV": 0.95, "share_near_the_defect": 0.1}, "cell_moment_muB": 0.47}, "HSE06": {"highest_filled": {"eV": 1.07, "share_near_the_defect": 0.43}, "lowest_empty": {"eV": 1.29, "share_near_the_defect": 0.13}, "cell_moment_muB": 1.0}}, "top_over_its_two_ends_eV": {"r²SCAN": [0.39, 0.39]}, "top_over_the_lowest_form_eV": {"r²SCAN": 0.39}}], "lowest_route_in_any_direction": {"hops_in_a_repeat": 2, "repeat_A": 3.85, "highest_hop": 1, "migration_barrier_eV": {"r²SCAN": 0.39, "HSE06": 0.4, "DD-PBE0": 0.39, "PBEsol": 0.23}}}], "at_the_boundary": [{"defect": "H as an interstitial", "searched": {"PET-MAD": {"starts": 81, "forms": 10, "paths": 82}, "r²SCAN": {"forms": 5, "paths": 11, "further_tops_looked_at": 8}}, "forms": [{"form": "A", "H": {"height_A": 1.56, "neighbours_A": {"Si": [1.59, 1.62]}, "next_atom_beyond_those_A": 3.03, "Voronoi_volume_A3": 18.4, "moment_muB": -0.0}, "levels": {"r²SCAN": {"highest_filled": {"eV": 0.83, "share_near_the_defect": 0.35}, "lowest_empty": {"eV": 1.04, "share_near_the_defect": 0.05}}, "HSE06": {"highest_filled": {"eV": 1.16, "share_near_the_defect": 0.36}, "lowest_empty": {"eV": 1.41, "share_near_the_defect": 0.04}}}, "over_the_lowest_form_eV": {"r²SCAN": 0.0}}, {"form": "B", "H": {"height_A": 4.71, "neighbours_A": {"Si": [1.6, 1.61]}, "next_atom_beyond_those_A": 3.03, "Voronoi_volume_A3": 18.4, "moment_muB": -0.0}, "levels": {"r²SCAN": {"highest_filled": {"eV": 0.87, "share_near_the_defect": 0.31}, "lowest_empty": {"eV": 1.03, "share_near_the_defect": 0.1}}}, "over_the_lowest_form_eV": {"r²SCAN": 0.06}}, {"form": "C", "H": {"height_A": 0.33, "neighbours_A": {"Si": [1.62]}, "next_atom_beyond_those_A": 2.38, "Voronoi_volume_A3": 14.6, "Bader_charge_e": -0.5, "moment_muB": 0.13}, "levels": {"r²SCAN": {"highest_filled": {"eV": -0.13, "share_near_the_defect": 0.22}, "lowest_empty": {"eV": 0.28, "share_near_the_defect": 0.44}, "cell_moment_muB": 1.0}}, "over_the_lowest_form_eV": {"r²SCAN": 0.08}}], "main_hops": [{"hop": 1, "between_forms": ["C", "C"], "atoms_that_move_A": [["H", 0.92]], "H_at_the_top": {"height_A": 0.76, "neighbours_A": {"Si": [1.98, 1.98, 2.0]}, "next_atom_beyond_those_A": 2.78, "Voronoi_volume_A3": 14.7, "Bader_charge_e": -0.28, "moment_muB": 0.2}, "levels": {"r²SCAN": {"highest_filled": {"eV": -0.05, "share_near_the_defect": 0.37}, "lowest_empty": {"eV": 0.53, "share_near_the_defect": 0.47}, "cell_moment_muB": 1.0}}, "top_over_its_two_ends_eV": {"r²SCAN": [0.17, 0.17]}, "top_over_the_lowest_form_eV": {"r²SCAN": 0.24}}, {"hop": 2, "between_forms": ["A", "C"], "atoms_that_move_A": [["H", 1.92]], "H_at_the_top": {"height_A": 1.31, "neighbours_A": {"Si": [1.63, 1.66]}, "next_atom_beyond_those_A": 2.43, "Voronoi_volume_A3": 15.0, "Bader_charge_e": -0.8, "moment_muB": 0.0}, "levels": {"r²SCAN": {"highest_filled": {"eV": 0.87, "share_near_the_defect": 0.36}, "lowest_empty": {"eV": 1.05, "share_near_the_defect": 0.09}}, "HSE06": {"highest_filled": {"eV": 1.22, "share_near_the_defect": 0.37}, "lowest_empty": {"eV": 1.42, "share_near_the_defect": 0.1}}}, "top_over_its_two_ends_eV": {"r²SCAN": [0.31, 0.23]}, "top_over_the_lowest_form_eV": {"r²SCAN": 0.31}}], "lowest_route_along_[1-10]": {"hops_in_a_repeat": 3, "repeat_A": {"[1-10]": 3.85, "[11-2]": 0.0}, "highest_hop": 2, "migration_barrier_eV": {"r²SCAN": 0.31, "HSE06": 0.31, "DD-PBE0": 0.27, "PBEsol": 0.19}}, "lowest_route_along_[11-2]": {"hops_in_a_repeat": 3, "repeat_A": {"[1-10]": 1.92, "[11-2]": 3.33}, "highest_hop": 2, "migration_barrier_eV": {"r²SCAN": 0.31, "HSE06": 0.31, "DD-PBE0": 0.27, "PBEsol": 0.19}}}], "result": {"in the perfect crystal": {"migration_barrier_eV": {"r²SCAN": 0.39, "HSE06": 0.4, "DD-PBE0": 0.39, "PBEsol": 0.23}}, "along [1-10]": {"migration_barrier_eV": {"r²SCAN": 0.31, "HSE06": 0.31, "DD-PBE0": 0.27, "PBEsol": 0.19}}, "along [11-2]": {"migration_barrier_eV": {"r²SCAN": 0.31, "HSE06": 0.31, "DD-PBE0": 0.27, "PBEsol": 0.19}}, "segregation_energy_eV_negative_if_bound": {"r²SCAN": -0.04, "HSE06": -0.02, "DD-PBE0": -0.01, "PBEsol": -0.05}, "easiest_top_over_the_lowest_state_in_the_perfect_crystal_eV": {"r²SCAN": 0.27, "HSE06": 0.29, "DD-PBE0": 0.26, "PBEsol": 0.14}, "easiest_direction_less_the_perfect_crystal_eV": {"r²SCAN": -0.08, "HSE06": -0.09, "DD-PBE0": -0.11, "PBEsol": -0.04}, "agreement": "In r²SCAN, HSE06 and DD-PBE0 the migration barrier is lower along the boundary. In PBEsol the difference is within 0.05 eV of zero. They span 0.07 eV, or 64% of the largest.", "with_the_segregation_energy_counted": {"about": "That difference plus the segregation energy is the change in the activation energy of the flux that this defect carries, while it's dilute and in equilibrium with the perfect crystal. A strongly bound one soon fills its sites, and then gains less. Another defect may carry more.", "easiest_direction_less_the_perfect_crystal_eV": {"r²SCAN": -0.12, "HSE06": -0.11, "DD-PBE0": -0.12, "PBEsol": -0.09}, "agreement": "The methods agree on the sign. In r²SCAN, HSE06, DD-PBE0 and PBEsol that flux has a lower activation energy along the boundary. They span 0.03 eV, or 25% of the largest."}, "log10_rates": {"about": "The common logarithm of (kT/h) exp(−E/kT), per second, with that migration barrier as E. The prefactor is assumed, and entropies and correlation are left out, so it may be off by a few powers of ten. It's for a defect that is already there.", "at_400_C": {"easiest direction": {"r²SCAN": 10.8, "HSE06": 10.8, "DD-PBE0": 11.1, "PBEsol": 11.7, "spread": 0.9}, "perfect crystal": {"r²SCAN": 10.2, "HSE06": 10.2, "DD-PBE0": 10.2, "PBEsol": 11.4, "spread": 1.2}}, "at_1000_C": {"easiest direction": {"r²SCAN": 12.2, "HSE06": 12.2, "DD-PBE0": 12.4, "PBEsol": 12.7, "spread": 0.5}, "perfect crystal": {"r²SCAN": 11.9, "HSE06": 11.8, "DD-PBE0": 11.9, "PBEsol": 12.5, "spread": 0.7}}}}, "structures": {"of": "H as an interstitial, at the boundary, relaxed in r²SCAN", "cell_A": [[11.549, 0.0, 0.0], [5.7745, 10.0017, 0.0], [0.0, 0.0, 31.4711]], "boundary_at_z_A": 15.74, "symbols": "Si Si Si Si Si Si Si Si Si Si Si Si Si Si Si Si Si Si Si Si Si Si Si Si Si Si Si Si Si Si Si Si Si Si Si Si Si Si Si Si Si Si Si Si Si Si Si Si Si Si Si Si Si Si Si Si Si Si Si Si Si Si Si Si Si Si Si Si Si Si Si Si Si Si Si Si Si Si Si Si Si Si Si Si Si Si Si Si Si Si Si Si Si Si Si Si Si Si Si Si Si Si Si Si Si Si Si Si Si Si Si Si Si Si Si Si Si Si Si Si Si Si Si Si Si Si Si Si Si Si Si Si Si Si Si Si Si Si Si Si Si Si Si Si Si Si Si Si Si Si Si Si Si Si Si Si Si Si Si Si Si Si Si Si Si Si Si Si Si Si Si Si Si Si Si Si Si Si Si Si H", "lowest_form_A": [[3.85, 1.11, 1.19], [1.92, 0.0, 1.98], [1.92, 0.0, 29.49], [3.85, 1.11, 30.28], [5.77, 4.44, 1.19], [3.85, 3.33, 1.98], [3.85, 3.33, 29.49], [5.77, 4.44, 30.28], [7.7, 7.78, 1.19], [5.77, 6.67, 1.98], [5.77, 6.67, 29.49], [7.7, 7.78, 30.28], [7.7, 1.11, 1.19], [5.77, 0.0, 1.98], [5.77, 0.0, 29.49], [7.7, 1.11, 30.28], [9.62, 4.44, 1.19], [7.7, 3.33, 1.98], [7.7, 3.33, 29.49], [9.62, 4.44, 30.28], [11.55, 7.78, 1.19], [9.62, 6.67, 1.98], [9.62, 6.67, 29.49], [11.55, 7.78, 30.28], [11.55, 1.11, 1.19], [9.62, 0.0, 1.98], [9.62, 0.0, 29.49], [11.55, 1.11, 30.28], [13.47, 4.44, 1.19], [11.55, 3.33, 1.98], [11.55, 3.33, 29.49], [13.47, 4.44, 30.28], [15.4, 7.78, 1.19], [13.47, 6.67, 1.98], [13.47, 6.67, 29.49], [15.4, 7.78, 30.28], [1.92, -0.01, 4.33], [1.92, 2.22, 5.12], [1.93, 2.21, 7.48], [3.85, 1.1, 8.26], [3.86, 1.1, 10.62], [1.93, -0.06, 11.33], [1.93, -0.38, 13.64], [1.92, 2.65, 14.7], [1.93, 2.29, 17.0], [1.93, 0.02, 17.69], [1.93, 0.01, 20.05], [3.85, 1.12, 20.85], [3.85, 1.11, 23.21], [1.93, 2.23, 24.0], [1.93, 2.22, 26.35], [1.93, 0.0, 27.14], [3.85, 3.33, 4.33], [3.85, 5.55, 5.12], [3.85, 5.55, 7.48], [5.77, 4.43, 8.26], [5.78, 4.43, 10.61], [3.84, 3.32, 11.39], [3.9, 3.38, 13.75], [3.86, 5.56, 14.55], [3.86, 5.56, 16.93], [3.87, 3.36, 17.75], [3.86, 3.35, 20.1], [5.79, 4.46, 20.87], [5.78, 4.45, 23.22], [3.85, 5.56, 24.0], [3.85, 5.56, 26.36], [3.85, 3.34, 27.14], [5.77, 6.66, 4.33], [5.77, 8.88, 5.12], [5.78, 8.88, 7.47], [7.7, 7.75, 8.23], [7.7, 7.73, 10.58], [5.77, 6.65, 11.4], [5.77, 6.64, 13.75], [5.73, 8.84, 14.56], [5.78, 8.89, 16.93], [5.78, 6.67, 17.72], [5.78, 6.68, 20.07], [7.7, 7.8, 20.85], [7.7, 7.79, 23.21], [5.78, 8.9, 24.0], [5.78, 8.89, 26.36], [5.77, 6.67, 27.14], [5.78, -0.01, 4.33], [5.77, 2.21, 5.12], [5.77, 2.21, 7.47], [7.7, 1.1, 8.26], [7.7, 1.1, 10.62], [5.78, -0.02, 11.4], [5.78, -0.0, 13.75], [5.78, 2.21, 14.56], [5.77, 2.22, 16.94], [5.78, -0.0, 17.71], [5.78, 0.0, 20.07], [7.7, 1.11, 20.85], [7.7, 1.11, 23.21], [5.78, 2.23, 24.0], [5.78, 2.22, 26.35], [5.78, 0.0, 27.14], [7.7, 3.32, 4.33], [7.7, 5.54, 5.11], [7.7, 5.53, 7.46], [9.62, 4.43, 8.26], [9.62, 4.43, 10.61], [7.7, 3.32, 11.41], [7.7, 3.33, 13.77], [7.7, 5.55, 14.55], [7.7, 5.56, 16.93], [7.7, 3.34, 17.72], [7.7, 3.34, 20.07], [9.62, 4.46, 20.87], [9.62, 4.45, 23.22], [7.7, 5.57, 24.0], [7.7, 5.56, 26.36], [7.7, 3.34, 27.14], [9.62, 6.66, 4.33], [9.62, 8.88, 5.12], [9.62, 8.88, 7.47], [11.55, 7.77, 8.26], [11.55, 7.76, 10.62], [9.63, 6.65, 11.4], [9.63, 6.64, 13.75], [9.68, 8.83, 14.56], [9.62, 8.89, 16.93], [9.62, 6.67, 17.72], [9.62, 6.68, 20.07], [11.55, 7.78, 20.86], [11.55, 7.78, 23.21], [9.63, 8.9, 24.0], [9.62, 8.89, 26.36], [9.63, 6.67, 27.14], [9.62, -0.01, 4.33], [9.63, 2.22, 5.12], [9.63, 2.21, 7.47], [11.55, 1.1, 8.26], [11.55, 1.1, 10.62], [9.62, -0.02, 11.4], [9.62, 0.0, 13.75], [9.62, 2.22, 14.56], [9.63, 2.22, 16.93], [9.63, -0.0, 17.71], [9.63, 0.0, 20.07], [11.55, 1.12, 20.85], [11.55, 1.11, 23.21], [9.63, 2.23, 24.0], [9.62, 2.22, 26.35], [9.62, 0.0, 27.14], [11.55, 3.33, 4.33], [11.55, 5.55, 5.12], [11.55, 5.55, 7.47], [13.48, 4.43, 8.26], [13.48, 4.44, 10.62], [11.55, 3.32, 11.39], [11.5, 3.38, 13.74], [11.55, 5.56, 14.56], [11.55, 5.56, 16.93], [11.53, 3.36, 17.75], [11.54, 3.35, 20.1], [13.48, 4.45, 20.86], [13.48, 4.45, 23.22], [11.55, 5.56, 24.0], [11.55, 5.56, 26.36], [11.55, 3.34, 27.14], [13.47, 6.66, 4.33], [13.47, 8.88, 5.12], [13.47, 8.88, 7.48], [15.4, 7.77, 8.26], [15.4, 7.76, 10.62], [13.48, 6.66, 11.4], [13.48, 6.66, 13.76], [13.48, 8.88, 14.55], [13.48, 8.89, 16.92], [13.48, 6.67, 17.71], [13.48, 6.67, 20.07], [15.4, 7.78, 20.86], [15.4, 7.78, 23.21], [13.48, 8.89, 24.0], [13.48, 8.89, 26.35], [13.48, 6.67, 27.14], [1.94, 1.12, 14.18]], "top_of_the_easiest_route_A": [[3.85, 1.11, 1.19], [1.92, 0.0, 1.98], [1.92, 0.0, 29.49], [3.85, 1.11, 30.28], [5.77, 4.44, 1.19], [3.85, 3.33, 1.98], [3.85, 3.33, 29.49], [5.77, 4.44, 30.28], [7.7, 7.78, 1.19], [5.77, 6.67, 1.98], [5.77, 6.67, 29.49], [7.7, 7.78, 30.28], [7.7, 1.11, 1.19], [5.77, 0.0, 1.98], [5.77, 0.0, 29.49], [7.7, 1.11, 30.28], [9.62, 4.44, 1.19], [7.7, 3.33, 1.98], [7.7, 3.33, 29.49], [9.62, 4.44, 30.28], [11.55, 7.78, 1.19], [9.62, 6.67, 1.98], [9.62, 6.67, 29.49], [11.55, 7.78, 30.28], [11.55, 1.11, 1.19], [9.62, 0.0, 1.98], [9.62, 0.0, 29.49], [11.55, 1.11, 30.28], [13.47, 4.44, 1.19], [11.55, 3.33, 1.98], [11.55, 3.33, 29.49], [13.47, 4.44, 30.28], [15.4, 7.78, 1.19], [13.47, 6.67, 1.98], [13.47, 6.67, 29.49], [15.4, 7.78, 30.28], [1.93, 0.0, 4.33], [1.93, 2.22, 5.12], [1.93, 2.22, 7.48], [3.85, 1.11, 8.26], [3.87, 1.12, 10.62], [1.94, 0.01, 11.37], [1.92, -0.16, 13.71], [1.92, 2.36, 14.6], [1.92, 2.23, 16.96], [1.93, -0.0, 17.7], [1.93, 0.0, 20.06], [3.85, 1.11, 20.85], [3.85, 1.11, 23.21], [1.92, 2.22, 24.0], [1.92, 2.22, 26.35], [1.92, 0.0, 27.14], [3.85, 3.33, 4.33], [3.85, 5.56, 5.12], [3.85, 5.56, 7.48], [5.78, 4.45, 8.26], [5.78, 4.45, 10.62], [3.85, 3.35, 11.4], [3.87, 3.39, 13.75], [3.86, 5.59, 14.56], [3.85, 5.56, 16.93], [3.85, 3.34, 17.72], [3.85, 3.34, 20.07], [5.78, 4.44, 20.86], [5.77, 4.44, 23.21], [3.85, 5.56, 24.0], [3.85, 5.56, 26.35], [3.85, 3.33, 27.14], [5.78, 6.67, 4.33], [5.78, 8.89, 5.12], [5.78, 8.89, 7.48], [7.7, 7.78, 8.26], [7.71, 7.78, 10.62], [5.78, 6.68, 11.41], [5.8, 6.68, 13.76], [5.74, 8.89, 14.59], [5.77, 8.89, 16.95], [5.78, 6.66, 17.72], [5.78, 6.67, 20.07], [7.7, 7.78, 20.85], [7.7, 7.78, 23.21], [5.77, 8.89, 24.0], [5.77, 8.89, 26.35], [5.77, 6.67, 27.14], [5.78, 0.0, 4.33], [5.78, 2.22, 5.12], [5.78, 2.22, 7.48], [7.7, 1.11, 8.26], [7.7, 1.11, 10.62], [5.78, -0.01, 11.4], [5.76, -0.01, 13.75], [5.75, 2.21, 14.55], [5.76, 2.21, 16.92], [5.77, -0.01, 17.71], [5.77, -0.0, 20.07], [7.69, 1.11, 20.85], [7.7, 1.11, 23.21], [5.77, 2.22, 24.0], [5.77, 2.22, 26.35], [5.77, -0.0, 27.14], [7.7, 3.33, 4.33], [7.7, 5.56, 5.12], [7.7, 5.56, 7.47], [9.62, 4.44, 8.25], [9.62, 4.44, 10.61], [7.7, 3.33, 11.4], [7.68, 3.32, 13.76], [7.7, 5.53, 14.55], [7.7, 5.55, 16.92], [7.69, 3.33, 17.71], [7.7, 3.33, 20.07], [9.62, 4.44, 20.85], [9.62, 4.44, 23.21], [7.7, 5.56, 24.0], [7.7, 5.56, 26.35], [7.7, 3.33, 27.14], [9.62, 6.67, 4.33], [9.63, 8.89, 5.12], [9.63, 8.89, 7.48], [11.55, 7.78, 8.26], [11.55, 7.77, 10.62], [9.63, 6.65, 11.4], [9.64, 6.59, 13.75], [9.65, 8.8, 14.54], [9.62, 8.88, 16.91], [9.62, 6.66, 17.71], [9.62, 6.66, 20.07], [11.55, 7.78, 20.85], [11.55, 7.78, 23.21], [9.62, 8.89, 24.0], [9.62, 8.89, 26.35], [9.62, 6.67, 27.14], [9.62, -0.0, 4.33], [9.63, 2.22, 5.12], [9.62, 2.22, 7.47], [11.55, 1.11, 8.26], [11.54, 1.11, 10.61], [9.63, -0.0, 11.4], [9.61, -0.0, 13.76], [9.6, 2.21, 14.56], [9.62, 2.22, 16.93], [9.61, -0.0, 17.72], [9.62, -0.0, 20.07], [11.55, 1.11, 20.85], [11.55, 1.11, 23.21], [9.62, 2.22, 23.99], [9.62, 2.22, 26.35], [9.62, -0.0, 27.14], [11.55, 3.33, 4.33], [11.55, 5.56, 5.12], [11.55, 5.56, 7.47], [13.47, 4.45, 8.26], [13.48, 4.45, 10.61], [11.55, 3.33, 11.38], [11.51, 3.32, 13.73], [11.58, 5.52, 14.55], [11.55, 5.55, 16.92], [11.54, 3.34, 17.72], [11.54, 3.33, 20.08], [13.47, 4.44, 20.86], [13.47, 4.44, 23.21], [11.55, 5.56, 24.0], [11.55, 5.56, 26.35], [11.55, 3.33, 27.14], [13.47, 6.67, 4.33], [13.48, 8.89, 5.12], [13.48, 8.89, 7.48], [15.4, 7.78, 8.26], [15.4, 7.78, 10.62], [13.48, 6.67, 11.4], [13.48, 6.67, 13.76], [13.46, 8.88, 14.55], [13.47, 8.88, 16.92], [13.47, 6.66, 17.71], [13.47, 6.66, 20.07], [15.4, 7.78, 20.85], [15.4, 7.78, 23.21], [13.47, 8.89, 24.0], [13.47, 8.89, 26.35], [13.47, 6.67, 27.14], [2.83, 0.98, 14.43]]}, "notes_on_the_results": {"doubts": ["For H as an interstitial, at the boundary: in r²SCAN, HSE06, DD-PBE0 and PBEsol, its lowest form has a filled level above the crystal's conduction edge, so the defect's own charge there may not be the cell's.", "For H as an interstitial, at the boundary: in DD-PBE0, the program doubts its electronic state at its lowest form.", "For H as an interstitial, at the boundary: in r²SCAN, HSE06, DD-PBE0 and PBEsol, its highest point along [1-10] has a filled level above the crystal's conduction edge, so the defect's own charge there may not be the cell's.", "For H as an interstitial, at the boundary: in r²SCAN, HSE06, DD-PBE0 and PBEsol, its highest point along [11-2] has a filled level above the crystal's conduction edge, so the defect's own charge there may not be the cell's.", "For H as an interstitial, in the perfect crystal: in PBEsol, its lowest form has a filled level above the crystal's conduction edge, so the defect's own charge there may not be the cell's.", "For H as an interstitial, in the perfect crystal: in r²SCAN and PBEsol, its highest point in any direction has a filled level above the crystal's conduction edge, so the defect's own charge there may not be the cell's."]}, "run_times": ["search for forms and paths on the learned potential PET-MAD (181 atoms): 1,497 s on 16 vCPUs (AMD EPYC).", "r²SCAN relaxations of forms, paths and saddles in the DFT code, 15 runs (181 atoms): 10 to 214 s each on one H100.", "search for forms and paths on the learned potential PET-MAD, 16 runs (181 to 217 atoms): 4 to 996 s each on 8 vCPUs (AMD EPYC, Intel Xeon).", "force constants on the learned potential PET-MAD, from which DFT's optimiser starts, 7 runs (181 atoms): 62 to 107 s each on 8 vCPUs (AMD EPYC, Intel Xeon).", "r²SCAN single point, with a search for lower electronic states, in the DFT code, 6 runs (181 to 216 atoms): 17 to 56 s each on one H100.", "HSE06 stresses of the perfect crystal, for its lattice, in the DFT code (2 atoms): 7 s on 16 vCPUs (AMD EPYC).", "HSE06 single point, with a search for lower electronic states, in the DFT code, 3 runs (180 to 181 atoms): 35 to 47 s each on one H100.", "r²SCAN electronic permittivity of the perfect crystal (2 atoms): 3 s on 16 vCPUs (AMD EPYC).", "DD-PBE0 stresses of the perfect crystal, for its lattice, in the DFT code (2 atoms): 12 s on 16 vCPUs (AMD EPYC).", "DD-PBE0 single point, with a search for lower electronic states, in the DFT code, 2 runs (181 atoms): 47 to 50 s each on one H100.", "PBEsol stresses of the perfect crystal, for its lattice, in the DFT code (2 atoms): 3 s on 16 vCPUs (AMD EPYC).", "PBEsol single point, with a search for lower electronic states, in the DFT code, 2 runs (181 atoms): 24 to 25 s each on one H100.", "r²SCAN single point, with a search for lower electronic states, in the DFT code, 3 runs (180 to 217 atoms): 17 to 26 s each on one H200.", "DD-PBE0 single point, with a search for lower electronic states, in the DFT code, 4 runs (180 to 217 atoms): 35 to 53 s each on one H200.", "PBEsol single point, with a search for lower electronic states, in the DFT code, 4 runs (180 to 217 atoms): 14 to 22 s each on one H200.", "r²SCAN band edges of the perfect crystal (2 atoms): 3 s on 16 vCPUs (AMD EPYC).", "HSE06 band edges of the perfect crystal (2 atoms): 5 s on 16 vCPUs (AMD EPYC).", "DD-PBE0 band edges of the perfect crystal (2 atoms): 6 s on 16 vCPUs (AMD EPYC).", "PBEsol band edges of the perfect crystal (2 atoms): 3 s on 16 vCPUs (AMD EPYC).", "r²SCAN relaxations of forms, paths and saddles in the DFT code, 2 runs (217 atoms): 636 to 4,054 s each on 16 vCPUs (AMD EPYC).", "HSE06 single point, with a search for lower electronic states, in the DFT code, 3 runs (216 to 217 atoms): 42 to 45 s each on one H200."]}